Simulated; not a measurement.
{"formula": "Rb2AgCl2F2", "space_group": "I4/mmm", "property": "relaxed structure and formation energy", "method": {"name": "r²SCAN", "program": "dft", "known_error": "On oxides and halides in our tests, it missed measured formation enthalpies by 0.07 eV per atom and volumes by 1% on average. Its competing phases and elements may have used any of our builds. Put on one zero, their energies agreed within 0.13 meV per atom in nine of ten, but about one magnetic run in fifty ended in another state."}, "notes": ["A learned potential took the relaxation's first steps, and DFT finished it. No distortion of lower symmetry was looked for, except any that an order of spins or orbitals brings, so the crystal may be unstable against one.", "The hull is built from a list of measured and predicted phases of these elements, in the same method. Most of those were relaxed by a learned potential and then loosely by DFT, which in a few left the potential's cell as it was.", "In our tests the cohesive energies of 22 transition metals missed by 0.4 eV per atom on average, and a compound carries its elements' errors in proportion.", "The states at the Fermi level are averaged over about 0.1 eV.", "The formation energy is relative to bcc Rb, fcc Ag, Cl₂ molecules and F₂ molecules.", "Our list of phases has no other structure of this formula, so none was compared.", "Without a U, r²SCAN can turn an insulating oxide or halide with moments into a metal.", "r²SCAN can give a metal moments that are too large, or that the real one lacks, and can choose the wrong order."], "caution": "Some of these results are doubtful; see the notes after them.", "values": {"formation_energy_eV_per_atom": -1.939, "energy_above_hull_meV_per_atom": 0, "cohesive_energy_eV_per_atom": 3.18, "band_gap_eV": 0.0, "states_at_fermi_level_per_eV_per_atom": 0.12, "unenhanced_sommerfeld_coefficient_mJ_per_K2_per_mol_of_atoms": 0.29, "density_g_per_cm3": 3.94, "volume_Å3_per_atom": 23.37, "magnetic_order": "ferromagnetic", "kind_of_order_is_decided_in_this_method": false, "net_moment_μB_per_formula_unit": 1.0, "dimensions_of_bonding": 3, "is_polar": false, "nearest_neighbours_Å": {"Ag–F": 2.3, "Ag–Cl": 2.48, "Rb–F": 2.97}, "neighbours": {"Rb": "4 F at 2.97 Å and 5 Cl (4 at 3.30 and 1 at 3.38 Å)", "Ag": "4 F at 2.30 Å and 2 Cl at 2.48 Å [AgF₄Cl₂ octahedron]", "Cl": "1 Ag at 2.48 Å and 5 Rb (4 at 3.30 and 1 at 3.38 Å)", "F": "2 Ag at 2.30 Å (180° apart) and 4 Rb at 2.97 Å"}, "shortest_distances_of_other_pairs_Å": {"Rb–Ag": 3.76, "Rb–Rb": 3.77}, "lowest_mixture_of_other_formulas": [{"formula": "Rb3Ag2Cl2F5", "space_group": "I4/mmm", "share_of_atoms": 0.514, "formation_energy_eV_per_atom": -1.989, "structure_is_from": "Alexandria"}, {"formula": "Rb3Ag2Cl7", "space_group": "Ccce", "share_of_atoms": 0.343, "formation_energy_eV_per_atom": -1.46, "structure_is_by_analogy": true}, {"formula": "RbF", "space_group": "Fm-3m", "share_of_atoms": 0.143, "formation_energy_eV_per_atom": -2.87, "structure_is_from": "the Materials Project"}], "energy_above_that_mixture_meV_per_atom": -5}, "structure": {"cell": {"a": 4.596, "c": 15.484}, "sites": [["Rb", "4e", 0, 0, 0.3783], ["Ag", "2a", 0, 0, 0], ["Cl", "4e", 0, 0, 0.16], ["F", "4c", 0, 0.5, 0]], "relaxed_in": "r²SCAN", "before_relaxation": {"source": "a calculated one from the Alexandria database", "space_group": "I4/mmm", "cell": {"a": 4.702, "c": 15.707}, "sites": [["Rb", "4e", 0, 0, 0.3782], ["Ag", "2a", 0, 0, 0], ["Cl", "4e", 0, 0, 0.1576], ["F", "4c", 0, 0.5, 0]]}}, "notes_on_the_results": {"notes": ["Another state ties with parallel spins, which are shown by convention.", "Through its 2 Cl and 4 F, Ag shares corners with 4 Ag (Ag–F–Ag 180°). That count leaves out Rb.", "The relaxed crystal is itself among the listed phases, one from Alexandria.", "The magnetic order is undecided, since the lowest states are too close to rank with confidence.", "The Ag ions lie on a symmetry axis and, by a rough count from the net moment, may have their d level partly filled, and no run started from a Jahn–Teller distortion that alternates from ion to ion. So r²SCAN could have missed a gap that needs such a distortion, or an order of the orbitals or charges.", "Its electrons could fill whole bands, but these overlap the next by at least 1.22 eV."]}, "run_times": {"relaxation_and_ground_state": ["The learned potential PET-MAD, first guess at the structure, which DFT may not use (7 atoms): 14 s on 4 vCPUs (AMD EPYC).", "r²SCAN single point, 10 runs: from 3 s (7 atoms, 147 k-points, light settings) to 32 s (7 atoms, 512 k-points, spin-polarised) on 4 vCPUs, summing to 2.1 min.", "r²SCAN single point, 4 runs (spin-polarised): from 7 s (14 atoms, 100 k-points, light settings) to 34 s (28 atoms, 128 k-points, light settings) on 16 vCPUs, summing to 82 s.", "r²SCAN relaxation (7 atoms, 243 k-points, spin-polarised, 5 steps): 8 s on 16 vCPUs (AMD EPYC).", "r²SCAN single point with band energies (7 atoms, 512 k-points, bands at 128 k-points, spin-polarised): 17 s on 16 vCPUs (Intel Xeon).", "r²SCAN single point with band energies (7 atoms, 512 k-points, bands at 11 k-points, spin-polarised): 26 s on 4 vCPUs (Intel Xeon).", "Together these used 40 vCPU-minutes."]}}